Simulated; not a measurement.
{"formula": "KTlUCl6", "space_group": "P-31c", "property": "band gap", "method": {"name": "HSE06, without phonons or spin–orbit coupling", "program": "dft", "known_error": "We have no test on such magnets, and in our tests on four magnetic dioxides of actinides HSE06 missed the measured gap by 0.3 eV on average."}, "notes": ["The least direct gap is taken within one spin.", "Spin–orbit coupling, which is left out, may narrow this gap.", "In our tests on 202 insulators with thallium, it took 0.15 eV off the gap in the median, and up to 1.0.", "The remaining notes are on the crystal's structure and ground state.", "The ground state's moments on uranium are the spins alone, without the orbital moments that spin–orbit coupling brings. The real moments on uranium, and their order, may be quite different, or they may vanish.", "r²SCAN+U can choose the wrong magnetic order, or give one to a crystal that really has none."], "caution": "The crystal's structure or ground state is in some doubt; see the notes after the results.", "structure": {"cell": {"a": 7.672, "c": 12.493}, "sites": [["K", "2c", "1/3", "2/3", 0.25], ["Tl", "2b", 0, 0, 0], ["U", "2d", "2/3", "1/3", 0.25], ["Cl", "12i", 0.049, 0.387, 0.6288]], "relaxed_in": "r²SCAN+U (U = 1 eV on uranium)", "starting_structure": "a calculated one from the Alexandria database"}, "values": {"band_gap_eV": 3.18, "gap_type": "indirect", "valence_top_at": "Γ", "conduction_bottom_at": "M", "least_direct_gap_eV": 3.24, "least_direct_gap_at": "Γ", "band_gap_with_spin_orbit_eV": null, "sizes_of_the_largest_moments_within_atomic_spheres_μB": {"U": 1.88}}, "ground_state": {"method": "r²SCAN+U", "program": "dft", "energy_above_hull_meV_per_atom": 19, "band_gap_eV": 1.83, "band_gap_with_spin_orbit_eV": 1.47, "magnetic_order": "ferromagnetic", "kind_of_order_is_decided_in_this_method": false}, "notes_on_the_results": {"notes": ["Both edges belong to the majority spin.", "HSE06 with spin–orbit coupling isn't set up here for magnets. The change that the coupling makes in r²SCAN+U would leave a gap of 2.83 eV, but what it does to this partly filled shell there needn't hold in HSE06.", "The remaining notes are on the crystal's structure and ground state.", "The magnetic order is undecided, since the lowest states are too close to rank with confidence. The spins lie 7.7 Å or more apart and hardly couple, so they would be paramagnetic at all but the lowest temperatures.", "The gap depends on the order: in r²SCAN+U and on the same k-points, another state, with opposed spins and no net moment, has a gap that is 0.07 eV wider."]}, "run_times": {"this_property": ["HSE06 single point with band energies (18 atoms, 18 k-points, bands at 2 k-points, spin-polarised): 5.8 min on 16 vCPUs (Intel Xeon).", "HSE06 single point with band energies (18 atoms, 18 k-points, bands at 2 k-points, spin-polarised): 2.2 min on 32 vCPUs (Intel Xeon).", "PBEsol+U single point, 2 runs (18 atoms, 2×2×2 k-mesh, spin-polarised): 27 to 31 s each on 4 vCPUs (Intel Xeon).", "PBEsol+U search for the lowest filling of the orbitals (18 atoms, 2×2×2 k-mesh, spin-polarised, light settings): 2.1 min on 4 vCPUs (Intel Xeon).", "Together these used 2.9 vCPU-hours."]}}